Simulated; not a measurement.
{"formula": "Sr3LaV3O12", "space_group": "Cm", "property": "refractive index and optical absorption", "method": {"name": "r²SCAN by independent particles, moved to HSE06's gap, without excitons, local fields, phonons or spin–orbit coupling", "program": "dft", "known_error": "In our tests on 54 crystals with direct gaps over 1.2 eV, it missed the refractive index measured below the gap by 3% on average, while Abbe numbers were about a quarter too high, and absorption near the edge was often only half the measured."}, "notes": ["r²SCAN misplaces the f levels of La, so the transitions from or to them are unreliable.", "The onsets share the error of HSE06's gap. In our tests on 35 oxides of early transition metals to which it gave over 4 eV, HSE06's gap was always wider than the measured one, mostly an edge of absorption, by 1.0 eV on average.", "The remaining notes are on the crystal's structure and ground state.", "In our tests on thirteen oxides of pentavalent V, the gap in r²SCAN was from 13% narrower than the measured one to 30% wider, and more often wider."], "structure": {"cell": {"a": 21.058, "b": 5.577, "c": 9.244, "beta": 94.55}, "sites": [["Sr", "2a", 0, 0, 0], ["Sr", "2a", 0.0628, 0, 0.6597], ["Sr", "2a", 0.1967, 0, 0.0028], ["Sr", "2a", 0.3993, 0, -0.0028], ["Sr", "2a", 0.5385, 0, 0.3138], ["Sr", "2a", 0.8704, 0, 0.6516], ["La", "2a", 0.3209, 0, 0.3337], ["La", "2a", 0.6766, 0, 0.6408], ["V", "2a", 0.1372, 0, 0.3464], ["V", "2a", 0.2644, 0, 0.6629], ["V", "2a", 0.467, 0, 0.6663], ["V", "2a", 0.5957, 0, 0.9784], ["V", "2a", 0.8033, 0, 0.0053], ["V", "2a", 0.9274, 0, 0.3204], ["O", "2a", 0.0803, 0, 0.2069], ["O", "2a", 0.1892, 0, 0.7183], ["O", "2a", 0.2101, 0, 0.2803], ["O", "2a", 0.3194, 0, 0.8032], ["O", "2a", 0.4041, 0, 0.5336], ["O", "2a", 0.5203, 0, 0.0398], ["O", "2a", 0.5402, 0, 0.5999], ["O", "2a", 0.6475, 0, 0.1236], ["O", "2a", 0.7448, 0, 0.8631], ["O", "2a", 0.8522, 0, 0.3746], ["O", "2a", 0.8766, 0, 0.9388], ["O", "2a", 0.9771, 0, 0.4734], ["O", "4b", 0.1057, 0.2488, 0.8747], ["O", "4b", 0.125, 0.2415, 0.4562], ["O", "4b", 0.2712, 0.2495, 0.5573], ["O", "4b", 0.2993, 0.2415, 0.104], ["O", "4b", 0.4391, 0.2498, 0.2179], ["O", "4b", 0.4617, 0.2473, 0.7731]], "relaxed_in": "r²SCAN", "starting_structure": "a calculated one from the Materials Project"}, "values": {"refractive_index_at_long_wavelengths": 1.98, "electronic_permittivity": 3.92, "refractive_index_at_589_nm": 2.03, "refractive_index_at_589_nm_by_polarisation": {"along b": 2.01, "at 40° from a": 2.01, "at 44° from c": 2.05}, "birefringence_at_long_wavelengths": 0.039, "birefringence_at_589_nm": 0.042, "abbe_number": 31, "onset_of_direct_absorption_at_1_per_μm_eV": 5.16, "onset_above_band_gap_eV": 0.17, "onset_of_direct_absorption_at_10_per_μm_eV": 5.38, "direct_absorption_at_589_nm_per_μm": 0, "efficiency_of_an_ideal_solar_cell_0.5_μm_thick_by_direct_absorption_percent": 0.0}, "ground_state": {"method": "r²SCAN", "program": "dft", "energy_above_hull_meV_per_atom": 33, "magnetic_order": "none"}, "notes_on_the_results": {"notes": ["Every transition is moved up by 1.21 eV, which makes the least direct gap 5.01 eV, as in HSE06. That is also its band gap, to within 0.02 eV. The calculated cell is nearly 3 copies of a smaller one, whose bands it folds together, so the least direct gap here may be an indirect gap of that smaller cell.", "The transition across r²SCAN's least direct gap, at Γ in this cell's folded zone, is weak: its Kane energy 2|p|²/m is 0.03 eV, as a mean over polarisations. The first transition at that point whose mean Kane energy is 1 eV or more lies 0.84 eV higher.", "The polarisations' onsets lie close together: their spread, from where one reaches 1 per μm to where all do, is 0.05 eV.", "Up to 12 eV, the mean ε₂, smoothed by 0.1 eV, has peaks of 5.3 at 5.9 eV, 3.8 at 6.8 eV, 5.0 at 7.7 eV and 6.0 at 8.8 eV."]}, "run_times": {"this_property": ["HSE06 single point with band energies (38 atoms, 12 k-points, bands at 5 k-points): 67 s on 16 vCPUs (AMD EPYC).", "r²SCAN single point with independent-particle optics (38 atoms, 36 k-points, 351 bands, k·p interpolation between the k-points): 1.7 min on 16 vCPUs (AMD EPYC).", "r²SCAN single point with independent-particle optics (38 atoms, 36 k-points, 1 k-point for the optics, 150 empty bands): 54 s on 16 vCPUs (AMD EPYC).", "Together these used 59 vCPU-minutes."]}}